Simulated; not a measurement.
{"formula": "Ca2Pt4Ge3Bi", "space_group": "P-4m2", "property": "Bader charges", "method": {"name": "r²SCAN, with Bader's analysis of the density", "program": "our DFT code", "known_error": "In our tests on over 100 crystals, our DFT code's and VASP's mean charges of an element differed by 0.01 e in the median, and by about 0.3 e at most, in perchlorates, where our DFT code's match a calculation with all the electrons."}, "notes": ["Sites are numbered by element in the order of the structure's list, and are given only where an element's atoms differ by 0.05 e or more.", "A Bader charge is not an oxidation state: in a salt it's usually smaller, and in an alloy it also counts how the atoms share the space.", "Our own script averages the atoms' charges, and gives any maximum of the density on a bond between two like atoms of a non-metal or metalloid to those atoms.", "Electrons between the atoms, as in an electride, count as an atom's unless the density has a maximum there.", "The values leave out spin–orbit coupling."], "values": {"mean_charges_e": {"Ca": 1.47, "Pt": -1.06, "Ge": 0.3, "Bi": 0.38}, "charges_of_unlike_sites_e": {"Pt1": -0.9, "Pt2": -0.9, "Pt3": -1.22, "Ge1": 0.09, "Ge2": 0.4}, "mean_basin_volumes_Å3": {"Ca": 14.0, "Pt": 25.1, "Ge": 16.9, "Bi": 23.3}}, "structure": {"cell": {"a": 4.366, "c": 10.634}, "sites": [["Ca", "2g", 0, 0.5, 0.2352], ["Pt", "1a", 0, 0, 0], ["Pt", "1b", 0.5, 0.5, 0], ["Pt", "2g", 0, 0.5, 0.655], ["Ge", "1c", 0.5, 0.5, 0.5], ["Ge", "2g", 0, 0.5, 0.881], ["Bi", "1d", 0, 0, 0.5]], "relaxed_in": "r²SCAN", "starting_structure": "a calculated one from the Alexandria database"}, "ground_state": {"method": "r²SCAN", "program": "our DFT code", "energy_above_hull_meV_per_atom": 88, "magnetic_order": "none"}, "run_times": {"this_property": ["Our DFT code, r²SCAN single point with Bader charges (10 atoms, 432 k-points): 76 s on 4 vCPUs (Intel Xeon)."]}}